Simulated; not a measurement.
{"formula": "Ag10Si3S11", "space_group": "P-1", "property": "point defect", "of": {"defect": "interstitial Ag"}, "method": {"name": "DD-RSH-CAM supercell at one k-point, with the atoms held where r²SCAN left them after a search in PBEsol, and corrected for its size", "program": "VASP 6.6.1, with our DFT code for the band gap and the permittivities, and pydefect 0.10.1 for the correction"}, "notes": ["Charges from +3 to −1 were calculated, in a supercell of 96 atoms whose images lie 12.8 Å apart. There, at one mean-value k-point, away from Γ, VASP relaxed nine defect structures with PBEsol, and then, with r²SCAN, the best at each charge that the defect held. A relaxation stops, often at its first step in the second functional, once it is predicted to gain under 4 meV more in the first or 8 meV in the second, and that gain is counted. One that runs out of steps may have up to 50 meV left. The size correction (after Kumagai and Oba) uses a static permittivity of 11.3 to 14.7 by axis.", "Where Ag has a partly filled d or f shell, its levels are less sure, since its structures and spins come from semilocal functionals, and a hybrid too can misplace such a shell.", "Only its likeliest places were calculated, so a lower one may have been missed. Only the nearest neighbours are listed, so longer bonds may be left out.", "A shallow level's depth isn't the hybrid's own, since the model takes its mass and permittivity from the study in r²SCAN.", "The remaining notes are on the crystal's structure and ground state.", "r²SCAN puts Cu's and Ag's filled d levels too high, so such a compound's gap is typically 0.6 to 1.1 eV too narrow, and can close."], "caution": "The crystal's structure or ground state is in some doubt; see the notes after the results.", "structure": {"cell": {"a": 6.433, "b": 12.389, "c": 13.569, "alpha": 68.7, "beta": 80.06, "gamma": 79.15}, "sites": [["Ag", "2i", 0.0087, 0.2668, 0.3129], ["Ag", "2i", 0.0588, 0.687, 0.4706], ["Ag", "2i", 0.1143, 0.9625, 0.6534], ["Ag", "2i", 0.2051, 0.5852, 0.0357], ["Ag", "2i", 0.2349, 0.4007, 0.8316], ["Ag", "2i", 0.2864, 0.8375, 0.1225], ["Ag", "2i", 0.2851, 0.3615, 0.6297], ["Ag", "2i", 0.3278, 0.0234, 0.9009], ["Ag", "2i", 0.3916, 0.9674, 0.2989], ["Ag", "2i", 0.3367, 0.7308, 0.8108], ["Si", "2i", 0.1938, 0.1793, 0.0639], ["Si", "2i", 0.3024, 0.5137, 0.3021], ["Si", "2i", 0.4845, 0.2094, 0.4604], ["S", "2i", 0.0168, 0.5258, 0.6647], ["S", "2i", 0.0312, 0.3285, 0.1049], ["S", "2i", 0.1053, 0.0175, 0.1782], ["S", "2i", 0.1111, 0.2021, 0.911], ["S", "2i", 0.1945, 0.8639, 0.5141], ["S", "2i", 0.285, 0.1564, 0.609], ["S", "2i", 0.3232, 0.6796, 0.3084], ["S", "2i", 0.3954, 0.1718, 0.3365], ["S", "2i", 0.4704, 0.4962, 0.1577], ["S", "2i", 0.4705, 0.8186, 0.9456], ["S", "2i", 0.4819, 0.3963, 0.4295]], "relaxed_in": "r²SCAN", "starting_structure": "a calculated one from the Materials Project"}, "values": {"host_band_gap_eV": 2.42, "stable_charges": [1, 0], "transition_levels": [{"charges": "+1/0", "above_valence_band_eV": 2.39, "below_conduction_band_eV": 0.03, "kind": "shallow donor"}]}, "ground_state": {"method": "r²SCAN", "program": "our DFT code", "energy_above_hull_meV_per_atom": 0, "magnetic_order": "none"}, "notes_on_the_results": {"notes": ["VASP then ran DD-RSH-CAM on two of the defect's structures and on the perfect cell, with the atoms held. Those are the states that were stable in r²SCAN or might become so, with any other spin that lay lowest in PBEsol but that neither of the two could hold, and the hybrid hasn't tested any other charge. The valence-band top is the perfect cell's highest level, moved by r²SCAN's step from its k-point to the true top, and the gap of 2.4 eV is DD-RSH-CAM's by our DFT code. DD-RSH-CAM's share of exact exchange falls from 100% at short range to 15% at long range, which is the inverse of the crystal's electronic permittivity, and is half way between at 0.4 Å.", "As the Fermi level rises through the gap, the defect's charge goes from +1 to 0. (+1/0) is shallow: no deeper state of its electron was found, and a hydrogen-like model with a calculated band mass of 0.3 free-electron masses binds it by roughly 0.025 eV. No negative state was found to be stable in the gap.", "Counting from the valence-band top, the study from r²SCAN's energies, in HSE06's gap of 2.0 eV, has (+1/0) shallow, about 0.025 eV from the conduction-band bottom by a hydrogen-like model.", "At a charge of +1, it has 4 S at 2.56 to 2.75 Å and 3 Ag at 2.95 to 2.99 Å, and one Ag atom has moved 0.8 Å away from it.", "The remaining notes are on the crystal's structure and ground state.", "The crystal's relaxation moved far from the starting structure."], "on_the_method": {"known_error": "This sort of defect wasn't checked systematically, but donors' levels deeper than 0.1 eV were 0.4 eV from measured ones on average, and anion vacancies' 0.2 eV."}}, "run_times": {"this_property": ["Our DFT code, r²SCAN DFPT permittivity and Born charges with their ground state (48 atoms, 24 k-points, further k-points of its own for the field's response): 11 min on 16 vCPUs (Intel Xeon).", "Our DFT code, RPA@r²SCAN dielectric matrix at one q-point with its ground state (48 atoms, 2 k-points, 4,101 empty bands, 100 eV screening cutoff): 14 min on 16 vCPUs (Intel Xeon).", "Our DFT code, DD-RSH-CAM single point (48 atoms, 6 k-points): 4.3 min on 32 vCPUs (Intel Xeon).", "Our DFT code, DD-RSH-CAM's screened stand-in single point with band energies (48 atoms, 6 k-points, bands at 1 k-point): 5.6 min on 32 vCPUs (Intel Xeon).", "Our DFT code, r²SCAN single point (48 atoms, 12 k-points): 7 s on 16 vCPUs (AMD EPYC).", "Our DFT code, HSE06 single point with band energies (48 atoms, 6 k-points, bands at 1 k-point): 4.8 min on 32 vCPUs (Intel Xeon).", "Our DFT code, r²SCAN single point with band energies (48 atoms, 30 k-points, bands at 4 k-points): 61 s on 16 vCPUs (Intel Xeon).", "Our DFT code, r²SCAN DFPT Γ-point phonons, permittivity and Born charges with their ground state (48 atoms, 24 k-points, further k-points of its own for the field's response): 38 min on 16 vCPUs (Intel Xeon).", "Our DFT code, r²SCAN DFPT Γ-point phonons with their ground state (48 atoms, 72 k-points): 70 min on 16 vCPUs (Intel Xeon).", "pydefect, finite-size charge corrections, 10 runs: 2 to 4 s each on 4 vCPUs, summing to 26 s.", "Its runs, timed or not, include those on the perfect crystal, and the semilocal search for the defect's structures."]}}